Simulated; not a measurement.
{"material": "amorphous SiO₂/largely crystalline HfO₂ with an oxide layer of 50% Ca and 50% Sc", "family": "dipole layers between amorphous silica and largely crystalline hafnia", "design": {"dopant": "Sc", "codopant": "Ca", "share": 50}, "added_cations_1e14_per_cm2": {"Ca": 3.63, "Sc": 3.63}, "method": "Learned potentials made this structure. NEP89 quenched the two films, and PET-MAD relaxed them, and then, with every mass set to 25 u, melted the middle of the stack at 5000 K, held it at 3200 K for 4.5 ps, cooled it to 1400 K in 9 ps and then to 100 K, and relaxed it. r²SCAN at 500 eV (PAW, Γ point, dipole correction) then relaxed it for up to 12 steps, towards 0.12 eV/Å. Atoms tagged 0 stayed where the potentials put them, and those tagged 2 moved as one body. The undoped stacks' and crystalline oxides' values were calculated beforehand in the DFT code, with the same PAW files. A threshold shift is the vacuum step of a blank, which is the same stack with a layer of HfO₂, less this stack's.", "check_against_measurements": "This method missed its check: for six elements, differences between mean shifts were 0.32 V off, where 0.25 was allowed and predicting no change gives 0.44. That supports a large change's direction, and not its size. The other quantities are unchecked. No measured shift was compared for Ca. Measured with Sc alone, in other stacks: −0.05 V for a whole film of its oxide, with fixed charge taken out (Adachi et al., ECS Transactions 11(4), 157, 2007).", "limits": "There is no silicon channel, gate metal or fixed charge, and the layer was put at the interface by hand. The potentials have no explicit long-range electrostatics. PET-MAD's energies favour large dipoles more than r²SCAN's do, so it probably exaggerates differences between layers. The slab's free faces can set its gap. The melt's height is fixed by an assumed volume for each oxide, which the added thickness mostly repeats.", "note": "This is one small glass. Its step scatters from glass to glass by 0.6 to 1.2 V, depending on the layer, so only the mean of many is a prediction. A state's shares are as the DFT code divides it among the atoms, and another division would give other shares.", "zero_of_the_shifts": "The blank only adds HfO₂ to HfO₂, which should shift nothing, yet its vacuum step lies 0.26 ± 0.05 V from that of the stack with no layer, for an unknown cause. So the zero of these shifts is unsure by about that much, and those from the blank were mostly more negative than the measured ones.", "threshold_shift_of_all_cells_V": {"mean": -0.496, "standard_error": 0.076, "cells": 128, "mean_from_the_stack_with_no_layer": -0.231}, "r2SCAN": {"vacuum_step_hafnia_less_silica_eV": -2.432, "slab_gap_eV": 2.92, "highest_filled_state_shares": {"O": 0.94, "Si": 0.06, "Hf": 0.0, "Ca": 0.01, "Sc": 0.0}, "lowest_empty_state_shares": {"O": 0.39, "Si": 0.0, "Hf": 0.61, "Ca": 0.0, "Sc": 0.0}, "threshold_shift_V": 1.378, "largest_force_left_eV_per_angstrom": 1.079, "dopants": {"Ca": {"effective_coordination_number": 5.11, "oxygen_bond_angstrom": 2.359, "share_of_its_oxygens_on_Si": 0.76, "share_of_its_oxygens_on_Hf": 0.19}, "Sc": {"effective_coordination_number": 4.56, "oxygen_bond_angstrom": 2.037, "share_of_its_oxygens_on_Si": 0.39, "share_of_its_oxygens_on_Hf": 0.61}}, "Si_O_Si_bridges": 43, "oxygens_on_one_Si": 11, "O_O_bonds": 0}, "structure_from_the_learned_potentials": {"cell_angstrom": [10.5, 10.5, 29.0], "elements": "O Si O O O Si Si Si Si O O Si O O Si O O Si O O O Si O O O O O Si Si Si O O O O O Si O Si O Si O O O Si Si O O O Si Si O O Si O Si O O O O O O Si O O Si O O O O O O Si Hf O O Hf O Hf O Hf O O Hf O Hf O O O O O Hf Hf Hf O O Hf O O O Hf O Hf O Hf O O O O Hf Hf Hf Hf O Hf O O O Hf O O O O O Hf O Hf O O O O Hf O O O O Hf O O O O O Hf O O O Ca O O O Sc O Ca O Sc Ca Sc O O Sc Ca O O", "tags": "000101101000011110101101111000110100010111000001100111101000011001010111222211211122221111112221221122221111221112222112212122111112211121222211111111111111111111", "positions_angstrom": [[9.705, 2.914, 5.47], [5.353, 4.503, 6.881], [2.316, 9.972, 5.995], [6.593, 6.238, 10.322], [0.91, 6.389, 7.81], [8.62, 4.235, 13.925], [4.579, 0.746, 11.551], [0.956, 6.766, 6.211], [1.178, 7.388, 11.664], [6.154, 0.969, 8.076], [7.594, 1.298, 5.908], [10.492, 2.656, 8.62], [0.578, 3.699, 7.525], [5.676, 8.24, 8.935], [6.94, 2.751, 11.995], [1.669, 7.422, 10.09], [2.335, 10.064, 10.281], [9.18, 1.547, 6.246], [5.264, 10.156, 10.406], [6.654, 5.392, 6.501], [2.851, 3.728, 12.207], [2.136, 2.372, 12.723], [1.204, 1.643, 8.998], [8.876, 9.679, 12.696], [1.401, 5.855, 12.135], [5.907, 1.562, 12.311], [9.463, 4.286, 12.498], [7.882, 5.614, 7.507], [3.874, 9.891, 6.531], [2.011, 6.292, 8.996], [9.42, 3.297, 14.96], [7.968, 8.574, 10.419], [5.508, 2.968, 6.364], [7.458, 8.857, 17.694], [10.183, 0.298, 5.897], [0.75, 9.684, 6.46], [4.953, 0.424, 5.828], [7.02, 7.655, 9.43], [9.308, 1.839, 7.845], [2.707, 5.13, 11.438], [10.153, 10.219, 10.364], [6.305, 3.789, 10.916], [0.666, 5.363, 5.388], [6.073, 1.426, 6.51], [3.725, 6.947, 6.693], [9.153, 5.271, 6.662], [5.13, 4.514, 8.502], [2.268, 4.937, 9.837], [9.805, 3.008, 11.545], [10.303, 4.247, 6.203], [4.221, 5.457, 6.236], [10.01, 3.387, 9.989], [1.076, 0.029, 9.484], [8.396, 2.139, 11.609], [6.341, 4.753, 9.617], [3.804, 10.355, 8.095], [0.615, 2.223, 12.112], [2.442, 7.147, 5.758], [4.506, 8.368, 6.456], [0.769, 9.697, 8.093], [0.193, 8.203, 5.994], [9.422, 9.346, 14.253], [3.191, 1.218, 12.373], [7.91, 7.113, 8.157], [4.909, 0.551, 9.045], [4.027, 6.027, 11.545], [7.689, 4.542, 8.728], [4.39, 1.724, 10.092], [3.37, 6.848, 8.29], [4.766, 9.934, 12.745], [10.135, 7.794, 11.601], [9.294, 9.121, 11.185], [0.837, 6.588, 23.173], [0.829, 2.586, 21.605], [0.837, 5.112, 21.79], [4.335, 1.334, 23.186], [0.785, 3.619, 17.784], [2.484, 10.17, 17.979], [2.587, 5.438, 23.606], [0.726, 2.381, 19.455], [5.977, 6.075, 16.424], [2.187, 8.317, 12.461], [6.084, 3.998, 22.079], [6.087, 0.186, 23.612], [0.833, 1.331, 23.185], [7.833, 10.365, 21.791], [4.417, 8.77, 17.743], [2.68, 3.637, 19.811], [2.602, 8.711, 19.839], [6.193, 6.536, 19.705], [6.182, 5.163, 18.221], [4.391, 2.387, 19.367], [7.836, 6.587, 23.176], [4.332, 7.835, 21.598], [0.835, 10.366, 21.784], [9.662, 5.168, 18.27], [2.584, 2.628, 23.56], [7.83, 2.588, 21.6], [1.774, 0.938, 16.667], [1.075, 7.504, 16.035], [6.088, 7.878, 23.553], [7.834, 1.336, 23.184], [4.336, 10.363, 21.797], [2.585, 3.996, 22.084], [9.667, 3.823, 19.983], [7.909, 6.301, 17.948], [2.111, 0.946, 19.47], [5.949, 3.699, 19.869], [6.085, 9.249, 22.081], [9.584, 9.252, 22.07], [5.985, 10.214, 17.685], [2.552, 4.8, 17.952], [8.058, 8.716, 14.911], [4.336, 6.582, 23.181], [2.579, 7.88, 23.551], [9.578, 2.632, 23.562], [7.831, 7.837, 21.591], [0.627, 7.83, 19.54], [9.512, 6.563, 19.712], [9.586, 5.443, 23.604], [4.334, 5.111, 21.79], [7.898, 3.858, 18.036], [9.586, 7.883, 23.541], [4.51, 7.75, 19.534], [4.332, 2.584, 21.601], [2.584, 9.249, 22.076], [4.099, 6.102, 18.397], [2.484, 5.954, 16.225], [6.418, 1.282, 18.96], [5.738, 0.391, 15.863], [7.848, 7.853, 19.408], [9.586, 0.188, 23.601], [6.085, 5.436, 23.604], [9.541, 9.041, 19.953], [9.564, 1.405, 19.033], [7.955, 2.457, 19.463], [2.58, 0.186, 23.605], [6.04, 9.08, 19.931], [7.835, 5.115, 21.788], [0.837, 7.837, 21.587], [6.082, 2.629, 23.555], [9.583, 4.0, 22.085], [4.272, 3.522, 17.66], [0.972, 8.685, 17.688], [7.118, 3.617, 13.383], [3.839, 1.801, 15.87], [4.174, 0.835, 18.024], [4.824, 7.351, 14.284], [9.983, 6.339, 16.58], [7.93, 6.949, 15.947], [0.102, 8.261, 14.501], [5.883, 5.924, 12.767], [1.982, 2.358, 14.356], [3.542, 8.763, 13.722], [3.846, 8.391, 10.198], [0.316, 1.867, 15.421], [2.798, 8.6, 15.639], [9.833, 0.29, 14.85], [4.248, 7.12, 16.179], [6.662, 10.318, 13.859], [1.228, 6.042, 18.77], [8.116, 5.7, 14.397]]}, "structure_after_r2SCAN": {"cell_angstrom": [10.5, 10.5, 29.0], "elements": "O Si O O O Si Si Si Si O O Si O O Si O O Si O O O Si O O O O O Si Si Si O O O O O Si O Si O Si O O O Si Si O O O Si Si O O Si O Si O O O O O O Si O O Si O O O O O O Si Hf O O Hf O Hf O Hf O O Hf O Hf O O O O O Hf Hf Hf O O Hf O O O Hf O Hf O Hf O O O O Hf Hf Hf Hf O Hf O O O Hf O O O O O Hf O Hf O O O O Hf O O O O Hf O O O O O Hf O O O Ca O O O Sc O Ca O Sc Ca Sc O O Sc Ca O O", "tags": "000101101000011110101101111000110100010111000001100111101000011001010111222211211122221111112221221122221111221112222112212122111112211121222211111111111111111111", "positions_angstrom": [[9.705, 2.914, 5.47], [5.353, 4.503, 6.881], [2.316, 9.972, 5.995], [6.552, 6.212, 10.326], [0.91, 6.389, 7.81], [8.334, 4.214, 13.831], [4.248, 0.693, 11.403], [0.956, 6.766, 6.211], [1.072, 7.355, 11.634], [6.154, 0.969, 8.076], [7.594, 1.298, 5.908], [10.492, 2.656, 8.62], [0.578, 3.699, 7.525], [5.598, 8.165, 8.926], [6.723, 2.599, 11.936], [1.72, 7.429, 10.121], [2.342, 10.143, 10.372], [9.18, 1.547, 6.246], [5.377, 10.245, 10.35], [6.654, 5.392, 6.501], [2.486, 3.589, 12.095], [1.816, 2.259, 12.682], [1.204, 1.643, 8.998], [8.704, 9.833, 12.421], [1.153, 5.78, 12.036], [5.602, 1.483, 12.236], [9.383, 3.97, 12.584], [7.882, 5.614, 7.507], [3.874, 9.891, 6.531], [2.011, 6.292, 8.996], [9.022, 3.731, 15.24], [7.885, 8.612, 10.31], [5.508, 2.968, 6.364], [7.0, 8.303, 16.955], [10.183, 0.298, 5.897], [0.75, 9.684, 6.46], [4.953, 0.424, 5.828], [6.964, 7.619, 9.393], [9.308, 1.839, 7.845], [2.466, 5.022, 11.382], [10.145, 10.243, 10.263], [6.2, 3.753, 10.906], [0.666, 5.363, 5.388], [6.073, 1.426, 6.51], [3.725, 6.947, 6.693], [9.153, 5.271, 6.662], [5.13, 4.514, 8.502], [2.128, 4.888, 9.767], [9.605, 2.791, 11.478], [10.303, 4.247, 6.203], [4.221, 5.457, 6.236], [9.935, 3.324, 9.995], [1.096, 0.047, 9.466], [8.157, 2.002, 11.439], [6.332, 4.735, 9.611], [3.804, 10.355, 8.095], [0.378, 1.909, 12.002], [2.442, 7.147, 5.758], [4.506, 8.368, 6.456], [0.769, 9.697, 8.093], [0.193, 8.203, 5.994], [9.069, 9.525, 14.01], [3.036, 1.186, 12.584], [7.91, 7.113, 8.157], [4.909, 0.551, 9.045], [3.82, 5.842, 11.554], [7.689, 4.542, 8.728], [4.138, 1.676, 10.02], [3.37, 6.848, 8.29], [4.33, 9.716, 12.259], [10.058, 7.84, 11.459], [9.231, 9.16, 11.017], [0.352, 6.132, 22.412], [0.343, 2.13, 20.844], [0.352, 4.655, 21.028], [3.85, 0.878, 22.425], [0.314, 3.207, 17.019], [2.027, 9.67, 17.357], [2.101, 4.981, 22.844], [0.342, 1.891, 18.675], [5.328, 5.319, 15.628], [2.003, 8.141, 12.661], [5.599, 3.541, 21.318], [5.602, -0.27, 22.851], [0.348, 0.875, 22.424], [7.348, 9.908, 21.03], [4.183, 8.171, 17.079], [2.172, 3.304, 19.047], [2.152, 8.303, 19.065], [5.729, 5.998, 18.967], [5.677, 4.568, 17.483], [3.73, 1.871, 18.678], [7.35, 6.131, 22.415], [3.846, 7.379, 20.837], [0.35, 9.91, 21.023], [9.125, 4.629, 17.272], [2.098, 2.172, 22.799], [7.345, 2.131, 20.839], [1.06, 0.762, 16.593], [0.654, 7.31, 15.452], [5.602, 7.421, 22.792], [7.349, 0.88, 22.423], [3.851, 9.906, 21.036], [2.1, 3.54, 21.323], [9.256, 3.359, 19.168], [7.339, 5.763, 17.115], [1.985, 0.695, 19.047], [5.45, 3.164, 19.136], [5.599, 8.793, 21.32], [9.099, 8.796, 21.309], [5.549, 9.718, 16.858], [2.088, 4.398, 17.14], [7.72, 8.738, 14.47], [3.85, 6.126, 22.42], [2.093, 7.424, 22.79], [9.092, 2.176, 22.801], [7.345, 7.381, 20.83], [0.083, 7.294, 18.802], [8.998, 6.016, 18.833], [9.101, 4.986, 22.842], [3.849, 4.655, 21.029], [7.386, 3.336, 17.323], [9.1, 7.426, 22.78], [4.089, 7.238, 18.839], [3.846, 2.127, 20.839], [2.098, 8.792, 21.315], [3.608, 5.611, 17.709], [2.054, 5.719, 15.494], [6.147, 0.726, 18.033], [5.016, -0.271, 15.007], [7.369, 7.293, 18.68], [9.101, -0.268, 22.84], [5.6, 4.98, 22.843], [9.016, 8.516, 19.23], [9.188, 0.916, 18.317], [7.529, 1.936, 18.726], [2.095, -0.271, 22.843], [5.6, 8.581, 19.222], [7.349, 4.658, 21.027], [0.352, 7.38, 20.826], [5.597, 2.172, 22.794], [9.098, 3.543, 21.324], [3.74, 3.016, 16.941], [0.382, 8.377, 17.128], [6.97, 3.356, 13.371], [3.465, 1.474, 15.259], [3.754, 0.29, 17.3], [4.713, 7.472, 14.035], [9.476, 6.327, 15.966], [7.543, 6.93, 15.418], [-0.208, 8.51, 14.201], [5.642, 5.716, 12.738], [1.544, 2.35, 14.292], [3.39, 8.918, 13.743], [3.875, 8.4, 10.265], [-0.116, 1.902, 15.376], [2.332, 8.631, 15.522], [9.254, 0.476, 14.674], [3.894, 6.651, 15.658], [6.358, 9.914, 13.077], [0.749, 5.623, 17.9], [7.74, 5.72, 13.826]]}, "run_times": ["melt and quench of 2 cells with the learned potential PET-MAD, 64 runs (162 atoms): 2,606 to 8,072 s each on 4 vCPUs (AMD EPYC, Intel Xeon).", "r²SCAN relaxation, 128 runs (162 atoms): 84 to 991 s each on 16 vCPUs (AMD EPYC, Intel Xeon).", "HSE06 single point, 4 runs (162 atoms): 425 to 813 s each on 16 vCPUs (AMD EPYC, Intel Xeon)."]}